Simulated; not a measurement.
{"formula": "Ba2AuGa4Ge3", "space_group": "P-4m2", "property": "plasma frequency and Fermi velocity", "method": {"name": "r²SCAN", "program": "The DFT code and BoltzTraP2 26.3.1", "known_error": "In our tests on 28 metals, its plasma frequencies missed the measured ones by 13% in the median and were mostly too high, most of all in the magnets Fe and FeSn, at 1.7 and 2.6 times the measured."}, "notes": ["BoltzTraP2 interpolated the bands from 3915 irreducible k-points. The sums over the Fermi surface are at 300 K, without spin–orbit coupling. The plasma frequency is Drude's, unscreened. All electrons are taken to have one mean free path λ, which isn't calculated. Correlations that make electrons heavier are left out."], "values": {"plasma_frequency_eV": 3.71, "rms_fermi_velocity_1e5_m_per_s": 5.55, "resistivity_times_mean_free_path_1e-16_ohm_m2": 23.6, "lowest_plasma_frequency_eV": 1.45, "highest_plasma_frequency_eV": 4.43, "resistivity_times_mean_free_path_along_best_axis_1e-16_ohm_m2": 17.3, "resistivity_times_mean_free_path_along_worst_axis_1e-16_ohm_m2": 87.8}, "structure": {"cell": {"a": 4.7, "c": 10.367}, "sites": [["Ba", "2g", 0, 0.5, 0.2485], ["Au", "1a", 0, 0, 0], ["Ga", "1c", 0.5, 0.5, 0.5], ["Ga", "1d", 0, 0, 0.5], ["Ga", "2g", 0, 0.5, 0.8792], ["Ge", "1b", 0.5, 0.5, 0], ["Ge", "2g", 0, 0.5, 0.6246]], "relaxed_in": "r²SCAN", "starting_structure": "a calculated one from the Alexandria database"}, "ground_state": {"method": "r²SCAN", "program": "dft", "energy_above_hull_meV_per_atom": 69, "magnetic_order": "none"}, "notes_on_the_results": {"notes": ["The plasma frequency is 4.43 eV in the ab plane and 1.45 along c, with a root mean square of 3.71. On their own k-mesh, these sums have 0.39 states per eV and atom at the Fermi level.", "The resistivity times λ is 17.3 × 10⁻¹⁶ Ω m² in the ab plane and 87.8 along c, with a harmonic mean of 23.6."]}, "run_times": {"this_property": ["r²SCAN single point with band energies (10 atoms, 196 k-points, bands at 40 k-points): 25 s on 4 vCPUs (AMD EPYC).", "r²SCAN single point with band energies, 11 runs (10 atoms, 196 k-points): from 14 s (bands at 105 k-points) to 84 s (bands at 1,958 k-points) on 16 vCPUs (AMD EPYC), summing to 7.9 min.", "BoltzTraP2, band interpolation and Boltzmann transport, 5 runs (10 atoms, 5 bands): from 5 s (40 irreducible k-points) to 23 s (1,470 irreducible k-points) on 4 vCPUs (AMD EPYC), summing to 49 s.", "BoltzTraP2, band interpolation and Boltzmann transport (10 atoms, 5 bands, 3,915 irreducible k-points): 83 s on 32 vCPUs (AMD EPYC).", "Together these used 2.9 vCPU-hours."]}}